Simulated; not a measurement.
{"formula": "Ba3Pd8Au", "space_group": "R3m", "property": "plasma frequency and Fermi velocity", "method": {"name": "r²SCAN", "program": "The DFT code and BoltzTraP2 26.3.1", "known_error": "In our tests on 28 metals, its plasma frequencies missed the measured ones by 13% in the median and were mostly too high, most of all in the magnets Fe and FeSn, at 1.7 and 2.6 times the measured."}, "notes": ["BoltzTraP2 interpolated the bands from 98 irreducible k-points. The sums over the Fermi surface are at 300 K, without spin–orbit coupling. The plasma frequency is Drude's, unscreened. All electrons are taken to have one mean free path λ, which isn't calculated. Correlations that make electrons heavier are left out."], "values": {"plasma_frequency_eV": 2.88, "rms_fermi_velocity_1e5_m_per_s": 3.27, "resistivity_times_mean_free_path_1e-16_ohm_m2": 20.0, "lowest_plasma_frequency_eV": 2.7, "highest_plasma_frequency_eV": 2.96, "resistivity_times_mean_free_path_along_best_axis_1e-16_ohm_m2": 19.1, "resistivity_times_mean_free_path_along_worst_axis_1e-16_ohm_m2": 22.1}, "structure": {"cell": {"a": 5.617, "c": 27.114}, "sites": [["Ba", "3a", 0, 0, 0], ["Ba", "3a", 0, 0, 0.1293], ["Ba", "3a", 0, 0, 0.5167], ["Pd", "3a", 0, 0, 0.3166], ["Pd", "3a", 0, 0, 0.8175], ["Pd", "9b", 0.1663, 0.8337, 0.9024], ["Pd", "9b", 0.1664, 0.8336, 0.3991], ["Au", "3a", 0, 0, 0.6441]], "relaxed_in": "r²SCAN", "starting_structure": "a calculated one from the Alexandria database"}, "ground_state": {"method": "r²SCAN", "program": "dft", "energy_above_hull_meV_per_atom": 83, "magnetic_order": "none"}, "notes_on_the_results": {"notes": ["The plasma frequency is 2.96 eV in the ab plane and 2.70 along c, with a root mean square of 2.88. On their own k-mesh, these sums have 0.61 states per eV and atom at the Fermi level.", "The resistivity times λ is 19.1 × 10⁻¹⁶ Ω m² in the ab plane and 22.1 along c, with a harmonic mean of 20.0."]}, "run_times": {"this_property": ["r²SCAN single point with band energies (12 atoms, 196 k-points, bands at 42 k-points): 25 s on 4 vCPUs (AMD EPYC).", "r²SCAN single point with band energies, 2 runs (12 atoms, 196 k-points): 19 s (bands at 98 k-points) and 91 s (bands at 320 k-points) on 16 vCPUs (Intel Xeon).", "BoltzTraP2, band interpolation and Boltzmann transport, 2 runs (12 atoms, 6 bands): 3 s (98 irreducible k-points) and 4 s (42 irreducible k-points) on 4 vCPUs (AMD EPYC).", "Together these used 31 vCPU-minutes."]}}